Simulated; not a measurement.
{"formula": "K2HoWO4(PO4)", "space_group": "Ibca", "property": "Bader charges", "method": {"name": "r²SCAN, with Bader's analysis of the density", "program": "our DFT code", "known_error": "In our tests on ten compounds of lanthanides with 4f in the core, our DFT code's charge on the lanthanide was 0.03 to 0.08 e higher than VASP's, and no other element's differed by more."}, "notes": ["Sites are numbered by element in the order of the structure's list, and are given only where an element's atoms differ by 0.05 e or more.", "A Bader charge is not an oxidation state: in a salt it's usually smaller, and in an alloy it also counts how the atoms share the space.", "Our own script averages the atoms' charges, and gives any maximum of the density on a bond between two like atoms of a non-metal or metalloid to those atoms.", "The values leave out spin–orbit coupling.", "The remaining notes are on the crystal's structure and ground state.", "Ho is calculated as trivalent, with its 4f electrons held in the core, so their moment and levels are left out. Its PAW file is pslibrary's, regenerated with an added f projector that was set by agreement with VASP.", "The gap in r²SCAN is usually too narrow, but the 4f levels that are left out, above all Pr's and Tb's, can really lie inside a wide gap, and make the real one narrower still.", "The ground state's values with spin–orbit coupling are our DFT code's without it, plus the changes that VASP finds in r²SCAN, since our DFT code can't add it with our PAW files that hold 4f electrons in the core."], "values": {"mean_charges_e": {"K": 0.89, "Ho": 2.29, "W": 2.92, "P": 3.87, "O": -1.36}, "charges_of_unlike_sites_e": {"O1": -1.12, "O2": -1.56, "O3": -1.18, "O4": -1.56}, "mean_basin_volumes_Å3": {"K": 20.2, "Ho": 12.4, "W": 12.0, "P": 2.7, "O": 16.9}}, "structure": {"cell": {"a": 6.86, "b": 12.085, "c": 19.728}, "sites": [["K", "16f", 0.0299, 0.0803, 0.1563], ["Ho", "8d", 0.25, 0.324, 0], ["W", "8e", 0, 0.25, 0.3361], ["P", "8d", 0.25, 0.0691, 0], ["O", "16f", 0.0538, 0.1337, 0.7851], ["O", "16f", 0.076, 0.1502, 0.007], ["O", "16f", 0.2119, 0.2222, 0.3868], ["O", "16f", 0.2337, 0.0072, 0.5616]], "relaxed_in": "r²SCAN", "starting_structure": "a measured one from the Crystallography Open Database"}, "ground_state": {"method": "r²SCAN", "program": "our DFT code", "energy_above_hull_meV_per_atom": 0, "magnetic_order_without_4f_moments": "none"}, "run_times": {"this_property": ["Our DFT code, r²SCAN single point with Bader charges (52 atoms, 48 k-points): 53 s on 16 vCPUs (AMD EPYC)."]}}